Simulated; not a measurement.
{"formula": "Fe3Ga", "space_group": "P6_3/mmc", "property": "pair of antisites", "of": {"defect": "Fe and Ga on each other's sites", "charge": 0}, "method": {"name": "r²SCAN supercell, relaxed in a fixed cell", "program": "dft", "known_error": "It wasn't checked against measurement; in our tests larger cells changed it by up to 0.52 eV, and may change it by more where the two atoms aren't neighbours or leave their sites."}, "notes": ["Two nearby atoms of unlike elements, from among Fe and Ga, were exchanged in a ferromagnetic supercell of 64 atoms that repeats every 9.9 Å, and all atoms were relaxed in the fixed cell.", "The remaining notes are on the crystal's structure and ground state.", "A real form can lie above another if it is made at high pressure or temperature. DFT can also misrank two forms, as r²SCAN puts rutile above anatase, and hcp Co above bcc.", "r²SCAN puts the magnetic metals Cr, Fe and Co too low in energy beside many of their compounds, so one that has been made can seem unstable, most of all where that element is among its competing phases.", "r²SCAN can give a metal moments that are too large, or that the real one lacks, and can choose the wrong order."], "structure": {"cell": {"a": 5.163, "c": 4.228}, "sites": [["Fe", "6h", 0.8405, 0.681, 0.25], ["Ga", "2c", "1/3", "2/3", 0.25]], "relaxed_in": "r²SCAN", "starting_structure": "a calculated one from the Materials Project"}, "values": {"energy_to_exchange_two_nearby_atoms_eV": 1.12}, "ground_state": {"method": "r²SCAN", "program": "dft", "energy_above_hull_meV_per_atom": 38, "magnetic_order": "ferromagnetic"}, "notes_on_the_results": {"notes": ["The cheapest pair is Fe–Ga (2.58 Å), whose exchange takes 1.12 eV.", "The mean distance to the atoms that were nearest to each site goes from 2.58 to 2.60 Å with Ga on Fe's site (9 Fe and 3 Ga, which end at 2.48 to 2.73 Å) and from 2.60 to 2.58 Å with Fe on Ga's site (1 Ga and 11 Fe, which end at 2.49 to 2.81 Å).", "The exchanged atoms' moments: Fe +2.8 μB, against +2.6 on its own site. Each is counted in a sphere whose size follows the atom's shortest bond, so part of a change can come from that. It changes the crystal's net moment by +3.15 μB.", "The final run's finer k-points raised the swap's energy by 0.10 eV, which is included. The swap is set against the supercell relaxed without it, which lies 0.10 eV under the undistorted crystal. A learned potential (PET-OMat) gave DFT its first guesses, and found no other low minimum by pushing the atoms around this pair, leaving aside any in which it goes back. Also relaxed: Fe–Ga (2.62 Å), 0.01 eV higher.", "The remaining notes are on the crystal's structure and ground state.", "The crystal lies 38 meV per atom above another structure of this formula, a measured one (COD 1525358) in space group Pm-3m."]}, "run_times": {"this_property": ["The learned potential PET-OMat, relaxations of a supercell with an antisite pair (64 atoms, 2 defect positions): 26 s on 16 vCPUs (AMD EPYC).", "r²SCAN relaxation in a fixed cell, 2 runs (64 atoms, 3×3×3 k-mesh, spin-polarised): 10 s (8 steps) and 15 s (10 steps) on one H100 GPU.", "r²SCAN relaxation in a fixed cell (64 atoms, 3×3×3 k-mesh, spin-polarised, 6 steps): 4.0 min on 16 vCPUs (AMD EPYC).", "r²SCAN single point, 3 runs (64 atoms, spin-polarised): from 2.9 min (3×3×3 k-mesh) to 12 min (6×6×6 k-mesh) on 16 vCPUs (AMD EPYC), summing to 18 min.", "r²SCAN single point, 2 runs (8 atoms, spin-polarised): 22 s (216 k-points) and 41 s (1,728 k-points) on 4 vCPUs (Intel Xeon).", "r²SCAN single point (64 atoms, 6×6×6 k-mesh, spin-polarised): 8.2 min on 32 vCPUs (AMD EPYC).", "r²SCAN single point (64 atoms, 6×6×6 k-mesh, spin-polarised): 18 s on one H100 GPU.", "Together these used 11 vCPU-hours and 42 s of an H100.", "Its runs, timed or not, include those on the perfect crystal."]}}